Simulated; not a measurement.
{"material": "amorphous SiO₂/largely crystalline HfO₂ with an oxide layer of 75% Pa and 25% In", "family": "dipole layers between amorphous silica and largely crystalline hafnia", "design": {"dopant": "In", "codopant": "Pa", "share": 75}, "added_cations_1e14_per_cm2": {"In": 1.81, "Pa": 5.44}, "method": "Learned potentials made this structure. NEP89 quenched the two films, and PET-MAD relaxed them, and then, with every mass set to 25 u, melted the middle of the stack at 5000 K, held it at 3200 K for 4.5 ps, cooled it to 1400 K in 9 ps and then to 100 K, and relaxed it. r²SCAN at 500 eV (PAW, Γ point, dipole correction) then relaxed it for up to 12 steps, towards 0.12 eV/Å. Atoms tagged 0 stayed where the potentials put them, and those tagged 2 moved as one body. The undoped stacks' and crystalline oxides' values were calculated beforehand in the DFT code, with the same PAW files. A threshold shift is the vacuum step of a blank, which is the same stack with a layer of HfO₂, less this stack's.", "check_against_measurements": "This method missed its check: for six elements, differences between mean shifts were 0.32 V off, where 0.25 was allowed and predicting no change gives 0.44. That supports a large change's direction, and not its size. The other quantities are unchecked. No measured shift was compared for In. No measured shift was compared for Pa.", "limits": "There is no silicon channel, gate metal or fixed charge, and the layer was put at the interface by hand. The potentials have no explicit long-range electrostatics. PET-MAD's energies favour large dipoles more than r²SCAN's do, so it probably exaggerates differences between layers. The slab's free faces can set its gap. The melt's height is fixed by an assumed volume for each oxide, which the added thickness mostly repeats.", "note": "This is one small glass. Its step scatters from glass to glass by 0.6 to 1.2 V, depending on the layer, so only the mean of many is a prediction. A state's shares are as the DFT code divides it among the atoms, and another division would give other shares.", "zero_of_the_shifts": "The blank only adds HfO₂ to HfO₂, which should shift nothing, yet its vacuum step lies 0.26 ± 0.05 V from that of the stack with no layer, for an unknown cause. So the zero of these shifts is unsure by about that much, and those from the blank were mostly more negative than the measured ones. This layer's mean shift is negative from the blank and positive from the stack with no layer, so the calculation doesn't show which way it moves a threshold.", "threshold_shift_of_all_cells_V": {"mean": -0.176, "standard_error": 0.06, "cells": 127, "mean_from_the_stack_with_no_layer": 0.085}, "r2SCAN": {"vacuum_step_hafnia_less_silica_eV": -1.287, "slab_gap_eV": 2.671, "highest_filled_state_shares": {"Si": 0.0, "O": 0.96, "Hf": 0.04, "Pa": 0.0, "In": 0.0}, "lowest_empty_state_shares": {"Si": 0.0, "O": 0.12, "Hf": 0.01, "Pa": 0.87, "In": 0.0}, "threshold_shift_V": -0.257, "largest_force_left_eV_per_angstrom": 1.21, "dopants": {"In": {"effective_coordination_number": 4.59, "oxygen_bond_angstrom": 2.121, "share_of_its_oxygens_on_Si": 0.0, "share_of_its_oxygens_on_Hf": 0.9}, "Pa": {"effective_coordination_number": 5.26, "oxygen_bond_angstrom": 2.158, "share_of_its_oxygens_on_Si": 0.17, "share_of_its_oxygens_on_Hf": 0.79}}, "Si_O_Si_bridges": 44, "oxygens_on_one_Si": 8, "O_O_bonds": 0}, "structure_from_the_learned_potentials": {"cell_angstrom": [10.5, 10.5, 30.0], "elements": "Si O Si Si Si O O O O Si O O Si O O O O O Si O O Si O O Si Si O Si O Si O O O O Si O O Si O Si O O O Si Si O Si Si Si O Si O O O Si O O O O O O O O Si O O O O O Si O O Hf O Hf O O O O O O Hf O O O Hf Hf O Hf O O Hf Hf Hf O O Hf O Hf O O Hf Hf Hf O Hf O O O Hf O O Hf Hf Hf O O O O O O Hf O O Hf O O O O O O O O O O Hf O O Hf Hf O O O O O Pa O In O O O O O Pa O O O Pa O Pa O O O In O O O Pa Pa O", "tags": "00001001110001000001110011011001110110111000011011000011100110111100100022121212221221212222211121112112212222112212212112211122222111111211111111111111111111111111111111", "positions_angstrom": [[8.664, 9.329, 6.479], [10.185, 8.838, 6.418], [7.684, 6.596, 6.332], [7.259, 2.282, 8.758], [8.81, 8.347, 11.462], [2.057, 10.131, 6.4], [5.978, 1.662, 7.964], [2.646, 5.211, 10.99], [4.173, 6.537, 12.608], [2.77, 2.362, 9.338], [9.453, 3.037, 5.485], [3.985, 9.291, 7.875], [4.941, 5.082, 6.505], [10.13, 10.446, 9.59], [10.035, 4.465, 7.734], [1.264, 8.725, 8.464], [8.048, 9.364, 7.999], [1.68, 3.224, 8.532], [7.469, 8.053, 8.799], [3.536, 0.166, 12.397], [3.648, 7.412, 9.98], [2.052, 10.004, 12.467], [6.226, 5.941, 5.989], [8.746, 0.332, 5.869], [5.268, 4.32, 9.405], [3.914, 6.211, 11.061], [8.416, 2.32, 7.643], [9.081, 0.652, 10.636], [4.159, 3.15, 9.572], [5.539, 1.998, 6.419], [4.389, 0.881, 6.148], [0.7, 6.088, 12.576], [10.229, 8.06, 10.694], [7.778, 1.288, 9.932], [3.386, 0.126, 7.19], [2.083, 1.928, 10.726], [0.321, 4.88, 10.155], [2.026, 5.938, 6.353], [8.71, 9.964, 11.712], [5.032, 10.119, 11.913], [6.767, 3.7, 9.339], [6.88, 1.986, 5.496], [7.811, 8.13, 5.731], [4.512, 8.522, 9.177], [0.859, 4.606, 8.648], [9.898, 1.871, 11.31], [0.914, 2.047, 11.843], [1.22, 8.806, 6.842], [1.159, 4.944, 11.55], [5.222, 5.352, 10.629], [9.922, 4.499, 6.106], [8.8, 5.603, 5.71], [1.813, 5.718, 7.954], [5.887, 7.891, 8.658], [7.828, 6.338, 13.784], [1.037, 3.558, 12.404], [5.324, 8.892, 12.943], [4.932, 5.23, 8.109], [3.539, 5.602, 5.887], [1.764, 9.57, 10.93], [1.167, 0.82, 12.894], [0.9, 5.006, 5.589], [4.936, 9.642, 10.362], [0.613, 9.174, 9.875], [7.696, 7.975, 10.37], [8.552, 7.442, 12.777], [4.967, 3.49, 6.195], [1.839, 7.519, 6.1], [2.017, 8.763, 13.494], [8.409, 1.913, 6.072], [7.998, 6.759, 7.947], [3.024, 1.074, 8.433], [6.296, 5.314, 22.989], [7.407, 3.564, 22.698], [6.899, 0.047, 20.01], [10.129, 0.062, 22.501], [8.624, 7.051, 20.127], [7.738, 1.815, 24.512], [1.215, 5.462, 20.836], [4.929, 1.812, 24.464], [10.128, 3.557, 22.497], [3.631, 0.061, 24.087], [1.54, 10.338, 16.512], [2.159, 0.061, 22.695], [7.409, 0.066, 22.699], [2.038, 8.729, 17.695], [1.044, 1.811, 22.978], [5.902, 4.188, 18.574], [1.046, 8.812, 22.98], [2.487, 8.812, 24.51], [2.486, 1.814, 24.504], [8.884, 3.562, 24.085], [1.046, 5.31, 22.979], [8.851, 1.598, 17.804], [6.24, 1.796, 20.861], [9.003, 0.217, 16.517], [6.296, 8.816, 22.987], [2.109, 10.423, 19.16], [3.305, 6.897, 20.663], [6.452, 9.186, 15.826], [4.88, 0.064, 22.504], [0.1, 6.972, 19.822], [9.436, 5.151, 16.795], [8.883, 0.064, 24.087], [7.74, 5.313, 24.515], [3.648, 0.161, 20.592], [10.181, 1.812, 24.457], [4.93, 5.313, 24.463], [2.158, 7.062, 22.697], [6.293, 1.815, 22.988], [8.059, 6.59, 17.339], [3.554, 2.282, 20.24], [3.632, 7.061, 24.089], [3.629, 3.562, 24.088], [0.266, 0.174, 20.19], [10.126, 7.06, 22.497], [4.93, 8.811, 24.46], [2.092, 7.256, 19.11], [2.487, 5.311, 24.509], [9.834, 8.467, 15.111], [1.836, 7.605, 16.094], [8.886, 7.062, 24.088], [7.74, 8.818, 24.514], [3.784, 6.255, 15.095], [5.26, 3.581, 20.325], [7.135, 9.107, 18.362], [4.878, 7.062, 22.504], [10.182, 5.31, 24.454], [4.878, 3.562, 22.505], [2.159, 3.563, 22.692], [10.182, 8.807, 24.456], [8.445, 3.399, 16.944], [8.87, 0.481, 19.652], [6.512, 8.806, 20.9], [2.635, 2.65, 15.269], [5.231, 5.202, 13.763], [3.616, 4.822, 20.431], [7.408, 7.065, 22.704], [5.459, 10.477, 17.102], [2.018, 3.65, 20.063], [4.98, 4.045, 15.478], [4.199, 1.586, 17.365], [1.07, 1.87, 20.885], [0.589, 8.822, 20.848], [9.001, 5.954, 14.852], [4.598, 8.319, 14.846], [4.792, 7.06, 19.301], [2.836, 4.646, 16.091], [6.133, 1.493, 15.596], [2.323, 3.74, 18.049], [10.292, 5.458, 18.501], [5.841, 0.907, 12.452], [4.989, 10.349, 19.238], [0.763, 7.079, 14.439], [7.135, 5.046, 13.112], [6.454, 6.87, 14.555], [4.555, 3.502, 12.927], [8.544, 8.653, 16.743], [4.167, 10.444, 15.093], [4.57, 1.824, 14.067], [0.78, 5.176, 15.774], [0.252, 1.787, 18.398], [3.365, 8.81, 21.069], [6.136, 3.094, 16.929], [6.866, 1.259, 18.173], [4.04, 8.884, 17.08], [10.387, 8.45, 18.178], [6.752, 6.962, 19.53], [2.13, 1.625, 17.144], [6.311, 5.26, 20.902]]}, "structure_after_r2SCAN": {"cell_angstrom": [10.5, 10.5, 30.0], "elements": "Si O Si Si Si O O O O Si O O Si O O O O O Si O O Si O O Si Si O Si O Si O O O O Si O O Si O Si O O O Si Si O Si Si Si O Si O O O Si O O O O O O O O Si O O O O O Si O O Hf O Hf O O O O O O Hf O O O Hf Hf O Hf O O Hf Hf Hf O O Hf O Hf O O Hf Hf Hf O Hf O O O Hf O O Hf Hf Hf O O O O O O Hf O O Hf O O O O O O O O O O Hf O O Hf Hf O O O O O Pa O In O O O O O Pa O O O Pa O Pa O O O In O O O Pa Pa O", "tags": "00001001110001000001110011011001110110111000011011000011100110111100100022121212221221212222211121112112212222112212212112211122222111111211111111111111111111111111111111", "positions_angstrom": [[8.664, 9.329, 6.479], [10.185, 8.838, 6.418], [7.684, 6.596, 6.332], [7.259, 2.282, 8.758], [8.967, 8.475, 11.402], [2.057, 10.131, 6.4], [5.978, 1.662, 7.964], [2.67, 5.125, 10.829], [4.037, 6.488, 12.579], [2.809, 2.395, 9.312], [9.453, 3.037, 5.485], [3.985, 9.291, 7.875], [4.941, 5.082, 6.505], [10.184, 10.58, 9.511], [10.035, 4.465, 7.734], [1.264, 8.725, 8.464], [8.048, 9.364, 7.999], [1.68, 3.224, 8.532], [7.469, 8.053, 8.799], [3.732, 0.27, 12.406], [3.611, 7.428, 9.965], [2.216, 10.288, 12.258], [6.226, 5.941, 5.989], [8.746, 0.332, 5.869], [5.303, 4.336, 9.402], [3.852, 6.197, 11.001], [8.416, 2.32, 7.643], [9.146, 0.758, 10.582], [4.218, 3.146, 9.539], [5.539, 1.998, 6.419], [4.389, 0.881, 6.148], [0.993, 6.278, 12.453], [10.395, 8.229, 10.676], [7.788, 1.316, 9.934], [3.386, 0.126, 7.19], [2.146, 2.078, 10.745], [0.308, 4.931, 10.138], [2.026, 5.938, 6.353], [8.82, 10.08, 11.661], [5.17, 10.133, 11.872], [6.797, 3.72, 9.331], [6.88, 1.986, 5.496], [7.811, 8.13, 5.731], [4.512, 8.522, 9.177], [0.859, 4.606, 8.648], [9.94, 1.997, 11.245], [0.936, 2.204, 11.811], [1.22, 8.806, 6.842], [1.193, 5.028, 11.486], [5.232, 5.401, 10.632], [9.922, 4.499, 6.106], [8.8, 5.603, 5.71], [1.813, 5.718, 7.954], [5.887, 7.891, 8.658], [8.338, 6.41, 13.668], [1.013, 3.698, 12.408], [5.491, 8.865, 12.861], [4.932, 5.23, 8.109], [3.539, 5.602, 5.887], [1.925, 9.876, 10.722], [1.251, 0.971, 12.825], [0.9, 5.006, 5.589], [4.972, 9.642, 10.334], [0.698, 9.34, 9.819], [7.823, 8.013, 10.357], [8.87, 7.668, 12.777], [4.967, 3.49, 6.195], [1.839, 7.519, 6.1], [2.007, 8.964, 13.112], [8.409, 1.913, 6.072], [7.998, 6.759, 7.947], [3.024, 1.074, 8.433], [7.436, 5.845, 22.757], [8.547, 4.095, 22.467], [7.961, 0.603, 19.807], [11.268, 0.593, 22.269], [9.754, 7.847, 19.866], [8.878, 2.346, 24.281], [2.334, 6.023, 20.608], [6.069, 2.342, 24.233], [11.268, 4.088, 22.265], [4.771, 0.592, 23.856], [2.568, 10.856, 16.34], [3.299, 0.592, 22.464], [8.549, 0.597, 22.467], [3.025, 9.191, 17.337], [2.184, 2.342, 22.746], [6.809, 4.541, 18.242], [2.186, 9.342, 22.749], [3.627, 9.343, 24.278], [3.626, 2.345, 24.272], [10.023, 4.092, 23.854], [2.185, 5.841, 22.747], [9.885, 1.968, 17.526], [7.415, 2.372, 20.624], [10.005, 0.57, 16.23], [7.436, 9.346, 22.755], [3.193, 10.884, 18.939], [4.347, 7.42, 20.385], [7.441, 9.388, 15.671], [6.02, 0.595, 22.273], [1.163, 7.478, 19.555], [10.256, 5.634, 16.568], [10.023, 0.595, 23.856], [8.88, 5.844, 24.283], [4.694, 0.654, 20.415], [11.321, 2.343, 24.225], [6.07, 5.844, 24.232], [3.298, 7.592, 22.465], [7.433, 2.346, 22.756], [8.909, 7.091, 17.256], [4.685, 2.778, 20.016], [4.772, 7.592, 23.857], [4.769, 4.092, 23.856], [1.303, 0.646, 19.993], [11.266, 7.591, 22.265], [6.069, 9.342, 24.228], [3.162, 7.74, 18.804], [3.626, 5.842, 24.278], [10.916, 8.097, 15.277], [3.158, 8.322, 15.582], [10.025, 7.593, 23.857], [8.879, 9.349, 24.282], [4.458, 6.36, 14.951], [6.379, 4.107, 20.071], [8.152, 9.648, 18.138], [6.018, 7.593, 22.272], [11.321, 5.841, 24.222], [6.018, 4.093, 22.273], [3.298, 4.094, 22.46], [11.321, 9.338, 24.225], [9.454, 3.811, 16.807], [9.917, 0.9, 19.407], [7.596, 9.352, 20.684], [3.395, 2.998, 15.328], [5.659, 5.341, 13.446], [4.759, 5.353, 20.329], [8.548, 7.596, 22.472], [6.535, 10.834, 16.929], [3.159, 4.17, 20.067], [5.893, 4.198, 15.12], [5.277, 1.953, 17.038], [2.214, 2.329, 20.649], [1.734, 9.328, 20.626], [9.458, 5.915, 14.696], [5.53, 8.5, 14.964], [5.92, 7.51, 19.148], [3.697, 4.906, 16.124], [7.178, 1.767, 15.342], [3.253, 4.208, 18.042], [11.176, 6.032, 18.284], [6.109, 0.873, 12.307], [6.046, 10.9, 19.078], [2.006, 7.15, 14.166], [7.555, 5.295, 12.771], [6.965, 6.937, 14.465], [5.087, 3.564, 12.759], [9.565, 9.046, 16.579], [5.19, 10.656, 14.981], [5.411, 2.015, 14.04], [1.65, 5.598, 15.644], [1.243, 2.119, 18.194], [4.469, 9.306, 20.89], [7.167, 3.449, 16.61], [7.916, 1.735, 17.936], [5.08, 9.273, 17.049], [11.476, 8.965, 17.963], [7.879, 7.506, 19.44], [3.2, 2.038, 17.241], [7.52, 5.712, 20.647]]}, "run_times": ["melt and quench of 2 cells with the learned potential PET-MAD, 64 runs (170 atoms): 4,447 to 6,312 s each on 4 vCPUs (AMD EPYC).", "r²SCAN relaxation, 128 runs (170 atoms): 335 to 3,341 s each on 16 vCPUs (AMD EPYC, Intel Xeon).", "HSE06 single point, 4 runs (170 atoms): 583 to 734 s each on 16 vCPUs (AMD EPYC)."]}